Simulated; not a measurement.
{"formula": "MoSe2", "space_group": "P6_3/mmc", "property": "the band gap in LAK, TASK, mTASK or HLE17, semilocal stand-ins for a hybrid", "method": {"name": "a meta-GGA made for gaps, starting from the crystal as relaxed in r²SCAN+rVV10", "program": "VASP 6.6.1", "settings": {"functional": "LAK"}, "run_in": "LAK", "in_general": "Each meta-GGA is self-consistent on the ground state's structure and magnetic order, without spin–orbit coupling. In our tests against measured gaps, mean errors for s–p semiconductors and wide-gap insulators were: TASK +0.1 and −0.5 eV, mTASK +0.4 and +0.5, LAK −0.2 and −2.4, HLE17 −0.3 and −1.7, and r²SCAN −0.6 and −2.5. All were low for oxides with empty d shells, and TASK averaged −0.7 in oxides and fluorides. VASP gives the levels, and our own scripts find the band edges. Any check in GPAW calls Libxc through a wrapper of our own for LAK and HLE17, and makes some of its PAW files afresh."}, "structure": {"cell": {"a": 3.305, "c": 13.092}, "sites": [["Mo", "2c", "1/3", "2/3", 0.25], ["Se", "4f", "1/3", "2/3", 0.6234]], "relaxed_in": "r²SCAN+rVV10", "starting_structure": "a calculated one from the Materials Project"}, "values": {"band_gap_in_LAK_in_eV": 1.07, "excess_of_the_least_direct_gap_over_the_band_gap_in_LAK_in_eV": 0.47}, "notes_on_the_results": {"notes": ["Band gap in LAK, by VASP, on the structure that r²SCAN+rVV10 gave: 1.07 eV, indirect, from Γ to a point near k = (0.19, 0.19, 0). The least direct gap is 1.54 eV, at K. Here k is in the reciprocal axes of the conventional cell.", "Band gap in r²SCAN+rVV10 itself, by our DFT code in the ground state: 0.98 eV, indirect, from Γ to a point near k = (0.18, 0.18, 0)."]}, "run_times": {"this_calculation": ["VASP, LAK ground state and band-edge search (6 atoms, 243 k-points): 1.8 min on 16 vCPUs (AMD EPYC)."]}}